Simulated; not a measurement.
{"material": "CuAl on 6H-SiC(000-1)", "family": "contacts to silicon carbide", "design": {"semiconductor": "6H-SiC", "face": "(000-1)", "contact": "CuAl"}, "name": "CuAl on 6H-SiC(000-1)", "semiconductor": "6H-SiC", "semiconductor_face": "(000-1)", "contact": "CuAl", "contact_structure": "relaxed from COD 9017528", "contact_space_group": "C2/m", "spin": "none, so any magnetic order is left out", "terminating_element": null, "segregated_element": null, "method": "Periodic cells of alternating semiconductor and contact, each with two interfaces and its own orientation of the contact, which takes the strain. The learned potential PET-MAD chose each cell's endings and arrangement. Our DFT code then relaxed all but the semiconductor's middle in r²SCAN (PAW, 480 eV). A barrier joins r²SCAN's Fermi level to the bulk's HSE06 band edges through the electrostatic potential in that middle, with spin–orbit coupling in the valence edge. It is the named face's, and the interface energy is the mean of that face's and the opposite one's. The interface energy is against the bulk semiconductor and the strained contact, whose strain energy is the learned potential's, at the chemical potentials given, which are in the middle of any range that is left free, and against the pure element for any added atoms. That with no reservoir has each cell at the potentials that favour it least, of those that the two crystals allow. A relaxation has settled once its forces are under 0.12 eV/Å and the next step promises under 0.03 eV, or once they are under 0.35 eV/Å and two steps have gained under 0.03 eV.", "check_against_measurements": {"summary": "This method failed its comparison with measurements on such contacts. Against 8 published barriers of cleanly laid or reacted contacts on bare 6H-SiC, it was 0.39 eV off (root mean square), and 0.18 eV too high on average. Seven more, on oxygen-covered 3C-SiC, were 0.71 eV too low. Over all 15, the difference between two contacts was 0.51 eV off, which is worse than the 0.41 eV of predicting none, and had the right sign in only 12 of 23 pairs that differ by 0.2 eV or more. Most compounds, and interface energies, are unchecked. The calculated gaps are 0.11 to 0.14 eV under the measured ones in Hara's thesis (Kyoto University). So these values are this method's, and aren't known to be a real contact's.", "properties": {}}, "notes": ["with one cell, the barrier is that of the arrangement found, and another search could give a different one", "on this polar face the barrier is rough, as the potential's slope in the semiconductor's middle is followed in a straight line to the face", "every interface is clean and at 0 K; the search lets the outer 3 to 4 Å of each crystal mix, which for a reactive metal can take up most or all of the contact, as that may be only 11 Å thick", "the search is short and can miss the lowest arrangement, and the barriers have no image lowering or band bending", "the k-mesh is shifted to leave out the zone's centre, so states at a band's very edge aren't sampled; a negative barrier means that the Fermi level lies in the band, and its size is rough", "VASP supplied the band edges' small steps from the k-mesh to the true extrema, and the spin–orbit shift", "the search could add or remove outer atoms, so the element that meets the contact needn't be the one that usually ends this face"], "electron_barrier_eV": 2.26, "hole_barrier_eV": 0.65, "hse06_band_gap_eV": 2.91, "interface_energy_J_per_m2": 1.97, "interface_energy_with_no_reservoir_J_per_m2": 2.01, "values_are": "means over the cells", "cells_without_a_result": 0, "barrier_standard_error_eV": 0.27, "barrier_standard_error_is": "from the 0.27 eV by which such a contact's cells usually scatter", "chemical_potentials_against_the_elements_eV": {"Si": -0.36, "C": -0.36, "Cu": -0.24, "Al": -0.24}, "cells": [{"contact_face": "(100)", "contact_strains_percent": [2.9, 0.1], "area_angstrom2": 57.4, "formula": "C63Al29Cu28Si63", "electron_barrier_eV": 2.26, "hole_barrier_eV": 0.65, "interface_energy_J_per_m2": 1.97, "rough_electron_barrier_at_the_opposite_face_eV": 1.15, "k_mesh": [4, 4, 1], "largest_force_eV_per_angstrom": 0.056, "relaxation_settled": true, "thickest_mixed_layer_angstrom": 0.0, "contact_atoms": 57, "contact_atoms_over_3.6_angstrom_from_the_semiconductors": 39, "structure_from_the_learned_potential": {"lattice_angstrom": [[6.153, 5.329, 0.0], [-7.692, 2.664, 0.0], [1.392, 1.734, 37.124]], "species": ["Al", "Cu", "Al", "Cu", "Al", "Al", "Cu", "Cu", "Cu", "Cu", "Al", "Al", "Cu", "Al", "Cu", "Cu", "Al", "Si", "Si", "Si", "Si", "Si", "Si", "Si", "C", "C", "C", "C", "C", "C", "C", "Si", "Si", "Si", "Si", "Si", "Si", "Si", "C", "C", "C", "C", "C", "C", "C", "Si", "Si", "Si", "Si", "Si", "Si", "Si", "C", "C", "C", "C", "C", "C", "C", "Si", "Si", "Si", "Si", "Si", "Si", "Si", "C", "C", "C", "C", "C", "C", "C", "Si", "Si", "Si", "Si", "Si", "Si", "Si", "C", "C", "C", "C", "C", "C", "C", "Si", "Si", "Si", "Si", "Si", "Si", "Si", "C", "C", "C", "C", "C", "C", "C", "Si", "Si", "Si", "Si", "Si", "Si", "Si", "C", "C", "C", "C", "C", "C", "C", "Si", "Si", "Si", "Si", "Si", "Si", "Si", "C", "C", "C", "C", "C", "C", "C", "Si", "Si", "Si", "Si", "Si", "Si", "Si", "C", "C", "C", "C", "C", "C", "C", "Al", "Al", "Al", "Cu", "Al", "Al", "Cu", "Cu", "Cu", "Cu", "Cu", "Al", "Al", "Cu", "Al", "Al", "Al", "Al", "Cu", "Cu", "Cu", "Cu", "Al", "Al", "Al", "Al", "Cu", "Cu", "Cu", "Cu", "Al", "Al", "Al", "Al", "Cu", "Cu", "Al", "Al", "Cu", "Cu"], "cartesian_positions_angstrom": [[-2.098, 1.72, -15.092], [5.42, 4.925, -15.283], [-6.03, 3.103, -15.086], [1.572, 6.264, -15.232], [0.657, 3.764, -14.945], [-3.091, 5.236, -14.793], [-0.643, 5.883, -13.963], [3.083, 4.604, -13.95], [-3.845, 3.065, -13.863], [0.033, 1.815, -13.25], [-1.626, 3.872, -12.877], [2.63, 2.304, -12.862], [-2.307, 1.464, -12.64], [5.285, 4.629, -12.771], [-6.15, 2.641, -12.642], [0.914, 4.057, -12.617], [1.587, 6.267, -12.509], [-0.006, 1.773, -10.482], [-1.55, 4.42, -10.429], [-4.629, 4.472, -10.426], [-3.059, 1.77, -10.382], [-0.001, 7.129, -10.389], [4.639, 4.436, -10.386], [1.521, 4.436, -10.38], [-3.104, 3.553, -9.78], [-6.167, 3.576, -9.772], [-1.513, 6.197, -9.767], [1.537, 6.222, -9.756], [-1.516, 0.891, -9.756], [-0.013, 3.53, -9.767], [3.08, 3.582, -9.764], [-3.086, 3.554, -7.883], [-1.528, 6.21, -7.875], [-6.16, 3.562, -7.874], [-1.528, 0.893, -7.865], [-0.004, 3.542, -7.874], [3.079, 3.563, -7.873], [1.539, 6.221, -7.863], [-4.622, 2.669, -7.254], [-3.075, 5.331, -7.257], [3.082, 5.338, -7.25], [0.005, 5.322, -7.252], [-1.534, 7.99, -7.25], [-1.545, 2.668, -7.25], [1.541, 2.67, -7.251], [-4.616, 2.667, -5.354], [-3.076, 5.33, -5.356], [-1.539, 2.666, -5.352], [0.002, 5.328, -5.353], [0.002, -0.0, -5.352], [1.54, 2.666, -5.353], [3.079, 5.332, -5.352], [-6.153, 3.554, -4.722], [3.078, 3.554, -4.723], [-3.078, 3.554, -4.722], [-1.537, 6.216, -4.723], [-1.536, 0.889, -4.722], [0.0, 3.553, -4.722], [1.539, 6.219, -4.723], [-6.153, 3.553, -2.831], [3.077, 3.553, -2.831], [-3.077, 3.553, -2.831], [-1.538, 6.217, -2.831], [-1.538, 0.888, -2.831], [0.0, 3.553, -2.831], [1.538, 6.217, -2.831], [0.0, 1.776, -2.204], [1.538, 4.441, -2.204], [-4.615, 4.441, -2.204], [4.615, 4.441, -2.204], [-3.077, 1.776, -2.204], [-1.538, 4.441, -2.204], [0.0, 7.105, -2.204], [0.0, 1.776, -0.317], [1.538, 4.441, -0.317], [-4.615, 4.441, -0.317], [4.615, 4.441, -0.317], [-3.077, 1.776, -0.317], [-1.538, 4.441, -0.317], [0.0, 7.105, -0.317], [-4.615, 2.664, 0.307], [-3.077, 5.329, 0.307], [-1.538, 2.664, 0.307], [0.0, 5.329, 0.307], [0.0, 0.0, 0.307], [1.538, 2.664, 0.307], [3.077, 5.329, 0.307], [-4.615, 2.664, 2.2], [-3.077, 5.329, 2.2], [-1.538, 2.664, 2.2], [0.0, 5.329, 2.2], [0.0, 0.0, 2.2], [1.538, 2.664, 2.2], [3.077, 5.329, 2.2], [0.0, 1.776, 2.831], [1.538, 4.441, 2.831], [-4.615, 4.441, 2.831], [4.615, 4.441, 2.831], [-3.077, 1.776, 2.831], [-1.538, 4.441, 2.831], [0.0, 7.105, 2.831], [0.001, 1.774, 4.726], [1.538, 4.44, 4.728], [-4.616, 4.439, 4.726], [4.616, 4.437, 4.722], [-3.079, 1.774, 4.724], [-1.542, 4.438, 4.725], [0.003, 7.103, 4.727], [-6.152, 3.55, 5.351], [3.078, 3.551, 5.349], [-3.081, 3.548, 5.348], [-1.537, 6.216, 5.344], [-1.54, 0.884, 5.337], [-0.004, 3.552, 5.345], [1.54, 6.215, 5.355], [-1.541, 0.882, 7.231], [-1.532, 6.215, 7.242], [-0.008, 3.557, 7.244], [3.084, 3.55, 7.249], [-3.086, 3.539, 7.25], [-6.154, 3.551, 7.254], [1.541, 6.212, 7.262], [-1.544, 2.65, 7.843], [1.532, 2.675, 7.846], [-0.009, 0.001, 7.848], [-3.062, 5.318, 7.85], [3.087, 5.324, 7.87], [-0.001, 5.33, 7.873], [-4.624, 2.654, 7.885], [1.524, 2.69, 9.744], [-1.569, 2.633, 9.751], [-0.016, 0.02, 9.756], [-3.037, 5.308, 9.756], [3.11, 5.312, 9.795], [0.001, 5.335, 9.798], [-4.623, 2.652, 9.83], [3.106, 3.516, 10.323], [-0.048, 3.552, 10.352], [-6.176, 3.588, 10.324], [-1.523, 6.253, 10.382], [-3.078, 3.541, 10.369], [1.559, 6.167, 10.407], [-1.531, 0.884, 10.431], [3.359, 3.065, 12.214], [-0.702, 3.546, 12.24], [1.127, 1.324, 12.209], [-3.31, 3.034, 12.31], [-1.503, 6.694, 12.353], [1.899, 5.848, 12.372], [-1.537, 0.948, 12.586], [1.4, 3.503, 13.538], [-5.525, 2.247, 13.529], [-2.414, 4.852, 13.596], [-4.725, 4.446, 14.654], [-0.043, 5.451, 14.42], [3.885, 4.378, 14.407], [-0.897, 3.073, 14.79], [-3.295, 2.264, 14.631], [0.482, 0.944, 14.759], [-2.434, 4.886, 15.916], [1.438, 3.532, 15.886], [-5.505, 2.194, 15.954], [-1.66, 0.908, 15.905], [-0.125, 5.278, 17.015], [3.722, 3.98, 17.01], [-1.559, 7.397, 17.114], [2.304, 6.072, 17.068], [-0.949, 2.924, 17.409], [-4.793, 4.261, 17.369], [-2.388, 4.998, 18.281], [1.466, 3.65, 18.258], [-5.527, 2.133, 18.417], [-1.687, 0.795, 18.432], [0.718, 1.528, 19.275], [-3.125, 2.862, 19.283], [-0.205, 5.036, 19.635], [3.628, 3.709, 19.632], [-1.632, 7.166, 19.743], [2.204, 5.811, 19.657], [-5.473, 2.253, 20.789], [-1.662, 0.918, 20.807], [-2.413, 4.898, 20.77], [1.421, 3.534, 20.782]]}, "structure_relaxed_in_r2scan": {"lattice_angstrom": [[6.153, 5.329, 0.0], [-7.692, 2.664, 0.0], [1.451, 1.763, 37.141]], "species": ["Al", "Cu", "Al", "Cu", "Al", "Al", "Cu", "Cu", "Cu", "Cu", "Al", "Al", "Cu", "Al", "Cu", "Cu", "Al", "Si", "Si", "Si", "Si", "Si", "Si", "Si", "C", "C", "C", "C", "C", "C", "C", "Si", "Si", "Si", "Si", "Si", "Si", "Si", "C", "C", "C", "C", "C", "C", "C", "Si", "Si", "Si", "Si", "Si", "Si", "Si", "C", "C", "C", "C", "C", "C", "C", "Si", "Si", "Si", "Si", "Si", "Si", "Si", "C", "C", "C", "C", "C", "C", "C", "Si", "Si", "Si", "Si", "Si", "Si", "Si", "C", "C", "C", "C", "C", "C", "C", "Si", "Si", "Si", "Si", "Si", "Si", "Si", "C", "C", "C", "C", "C", "C", "C", "Si", "Si", "Si", "Si", "Si", "Si", "Si", "C", "C", "C", "C", "C", "C", "C", "Si", "Si", "Si", "Si", "Si", "Si", "Si", "C", "C", "C", "C", "C", "C", "C", "Si", "Si", "Si", "Si", "Si", "Si", "Si", "C", "C", "C", "C", "C", "C", "C", "Al", "Al", "Al", "Cu", "Al", "Al", "Cu", "Cu", "Cu", "Cu", "Cu", "Al", "Al", "Cu", "Al", "Al", "Al", "Al", "Cu", "Cu", "Cu", "Cu", "Al", "Al", "Al", "Al", "Cu", "Cu", "Cu", "Cu", "Al", "Al", "Al", "Al", "Cu", "Cu", "Al", "Al", "Cu", "Cu"], "cartesian_positions_angstrom": [[-2.122, 1.714, -15.088], [5.406, 4.931, -15.291], [-6.051, 3.116, -15.063], [1.558, 6.282, -15.219], [0.616, 3.782, -14.935], [-3.109, 5.241, -14.791], [-0.673, 5.894, -13.949], [3.06, 4.622, -13.94], [-3.87, 3.07, -13.885], [0.021, 1.824, -13.266], [-1.634, 3.892, -12.899], [2.609, 2.276, -12.864], [-2.333, 1.527, -12.653], [5.225, 4.658, -12.773], [-6.195, 2.641, -12.622], [0.915, 4.049, -12.602], [1.574, 6.273, -12.503], [0.006, 1.763, -10.435], [-1.543, 4.417, -10.424], [-4.619, 4.474, -10.428], [-3.044, 1.761, -10.391], [0.011, 7.131, -10.377], [4.648, 4.421, -10.389], [1.523, 4.438, -10.381], [-3.095, 3.548, -9.786], [-6.15, 3.576, -9.761], [-1.502, 6.192, -9.77], [1.548, 6.222, -9.75], [-1.508, 0.874, -9.758], [-0.01, 3.528, -9.766], [3.084, 3.579, -9.766], [-3.082, 3.551, -7.884], [-1.519, 6.206, -7.873], [-6.151, 3.562, -7.864], [-1.521, 0.886, -7.863], [0.0, 3.54, -7.867], [3.084, 3.562, -7.874], [1.546, 6.219, -7.855], [-4.615, 2.667, -7.25], [-3.07, 5.328, -7.262], [3.087, 5.334, -7.248], [0.012, 5.319, -7.248], [-1.527, 7.986, -7.249], [-1.541, 2.663, -7.252], [1.546, 2.669, -7.248], [-4.613, 2.666, -5.35], [-3.073, 5.328, -5.356], [-1.539, 2.664, -5.351], [0.004, 5.324, -5.349], [0.005, -0.003, -5.35], [1.542, 2.666, -5.349], [3.082, 5.33, -5.349], [-6.151, 3.553, -4.724], [3.081, 3.553, -4.727], [-3.075, 3.553, -4.726], [-1.535, 6.214, -4.726], [-1.534, 0.888, -4.725], [0.001, 3.55, -4.724], [1.541, 6.217, -4.725], [-6.153, 3.553, -2.831], [3.077, 3.553, -2.831], [-3.077, 3.553, -2.831], [-1.538, 6.217, -2.831], [-1.538, 0.888, -2.831], [0.0, 3.553, -2.831], [1.538, 6.217, -2.831], [0.0, 1.776, -2.204], [1.538, 4.441, -2.204], [-4.615, 4.441, -2.204], [4.615, 4.441, -2.204], [-3.077, 1.776, -2.204], [-1.538, 4.441, -2.204], [0.0, 7.105, -2.204], [0.0, 1.776, -0.317], [1.538, 4.441, -0.317], [-4.615, 4.441, -0.317], [4.615, 4.441, -0.317], [-3.077, 1.776, -0.317], [-1.538, 4.441, -0.317], [0.0, 7.105, -0.317], [-4.615, 2.664, 0.307], [-3.077, 5.329, 0.307], [-1.538, 2.664, 0.307], [0.0, 5.329, 0.307], [0.0, 0.0, 0.307], [1.538, 2.664, 0.307], [3.077, 5.329, 0.307], [-4.615, 2.664, 2.2], [-3.077, 5.329, 2.2], [-1.538, 2.664, 2.2], [0.0, 5.329, 2.2], [0.0, 0.0, 2.2], [1.538, 2.664, 2.2], [3.077, 5.329, 2.2], [0.0, 1.776, 2.831], [1.538, 4.441, 2.831], [-4.615, 4.441, 2.831], [4.615, 4.441, 2.831], [-3.077, 1.776, 2.831], [-1.538, 4.441, 2.831], [0.0, 7.105, 2.831], [-0.003, 1.776, 4.724], [1.536, 4.441, 4.726], [-4.618, 4.44, 4.724], [4.614, 4.44, 4.72], [-3.081, 1.774, 4.722], [-1.543, 4.439, 4.723], [0.001, 7.104, 4.725], [-6.155, 3.552, 5.348], [3.076, 3.553, 5.346], [-3.083, 3.548, 5.347], [-1.539, 6.216, 5.341], [-1.543, 0.886, 5.339], [-0.006, 3.553, 5.345], [1.538, 6.215, 5.354], [-1.548, 0.883, 7.227], [-1.537, 6.216, 7.232], [-0.013, 3.556, 7.238], [3.078, 3.553, 7.24], [-3.089, 3.54, 7.243], [-6.16, 3.552, 7.244], [1.534, 6.213, 7.254], [-1.55, 2.65, 7.848], [1.528, 2.675, 7.845], [-0.015, 0.002, 7.846], [-3.069, 5.321, 7.844], [3.082, 5.325, 7.873], [-0.008, 5.331, 7.869], [-4.63, 2.656, 7.882], [1.517, 2.685, 9.735], [-1.577, 2.643, 9.75], [-0.022, 0.015, 9.741], [-3.054, 5.314, 9.736], [3.092, 5.308, 9.789], [-0.009, 5.332, 9.782], [-4.632, 2.645, 9.81], [3.094, 3.517, 10.334], [-0.056, 3.553, 10.349], [-6.185, 3.578, 10.327], [-1.536, 6.25, 10.379], [-3.096, 3.545, 10.354], [1.546, 6.162, 10.403], [-1.54, 0.887, 10.422], [3.352, 2.951, 12.184], [-0.657, 3.554, 12.234], [1.087, 1.311, 12.201], [-3.358, 3.094, 12.306], [-1.502, 6.685, 12.332], [1.873, 5.854, 12.351], [-1.565, 0.953, 12.57], [1.421, 3.49, 13.547], [-5.539, 2.261, 13.551], [-2.386, 4.853, 13.6], [-4.701, 4.42, 14.658], [-0.029, 5.429, 14.402], [3.876, 4.359, 14.343], [-0.911, 3.041, 14.767], [-3.294, 2.223, 14.605], [0.514, 0.982, 14.794], [-2.415, 4.884, 15.92], [1.459, 3.536, 15.883], [-5.482, 2.212, 15.979], [-1.65, 0.891, 15.906], [-0.105, 5.305, 17.016], [3.754, 3.998, 16.975], [-1.539, 7.398, 17.146], [2.313, 6.067, 17.094], [-0.922, 2.932, 17.406], [-4.778, 4.276, 17.386], [-2.373, 4.999, 18.278], [1.476, 3.645, 18.248], [-5.506, 2.145, 18.432], [-1.67, 0.812, 18.442], [0.734, 1.53, 19.272], [-3.104, 2.86, 19.282], [-0.191, 5.061, 19.617], [3.648, 3.727, 19.592], [-1.615, 7.176, 19.782], [2.215, 5.799, 19.693], [-5.443, 2.27, 20.803], [-1.643, 0.952, 20.817], [-2.405, 4.909, 20.758], [1.445, 3.558, 20.785]]}}], "run_times": ["structure search with the learned potential PET-MAD (183 atoms): 981 s on 16 vCPUs (AMD EPYC).", "r²SCAN relaxation in our DFT code (183 atoms): 208 s on 16 vCPUs (AMD EPYC).", "r²SCAN single point in our DFT code (183 atoms): 574 s on 16 vCPUs (AMD EPYC)."]}